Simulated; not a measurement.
{"reaction": "NiCp2 + H2O → NiCp(OH) + CpH", "what": "Exchange of Cp in bis(cyclopentadienyl)nickel with H2O, in the gas", "ligands": {"Cp": "cyclopentadienyl", "OH": "hydroxo"}, "about": "Each species is calculated as one uncharged molecule in vacuum, in its lowest form found, whatever its form in a real solid, liquid or vapour. Molecules are chosen to fill series, and some have never been made.", "series": ["Exchange of Cp in MCp2 with H2O, in the gas", "Exchange of X in NiX2 with H2O, in the gas", "Exchange of Cp in NiCp2 with a co-reactant, in the gas"], "method": {"program": "The DFT code, in Gaussian basis sets, with all electrons and scalar relativity (X2C).", "structures": "Shapes, conformers and spins were searched with the learned potential OrbMol-v2. The lowest few of each spin were then relaxed in PBE0-D3(BJ), which also gave the harmonic vibrations. That used x2c-TZVPPall on C and H, and the energies' basis on other atoms.", "energies": "Single points on those structures, each with a search for lower electronic states, in x2c-TZVPPall (quadruple zeta from K on) with added diffuse functions, and with no counterpoise correction. Open shells are unrestricted, and so is a singlet where that lowers it. Each species has the spin that is lowest in ωB97M-V, which is the main method. ωB97M(2) is a double hybrid. Its second-order term can fail badly for a partly filled d shell, above all in the first row.", "CCSD(T)": "On restricted Hartree–Fock orbitals, in x2c-TZVPPall, plus MP2's change on going to x2c-QZVPPall with added diffuse functions. Hf to Hg instead have cc-pwCVTZ-PP and cc-pwCVQZ-PP, with core potentials. The valence is correlated, with any shells just under it, and the rest is frozen. It isn't extrapolated to a complete basis. Where CCSD(T)'s reference wasn't Hartree–Fock's lowest determinant, both runs of MP2 kept that reference, by maximum overlap. ", "thermal_terms": "An ideal gas at 1 bar, of rigid rotors with PBE0-D3(BJ)'s unscaled harmonic vibrations. The entropy of modes under about 100 cm⁻¹ is damped by Grimme's formula. Only one conformer counts, so entropies and free energies of floppy molecules are rough. All the methods share these terms, and the spin–orbit shift.", "charges_and_bond_orders": "Intrinsic charges and spin populations come from the DFT code's own form of intrinsic atomic orbitals, and bond orders are Wiberg–Mayer indices in similar orbitals.", "spin_orbit_coupling": "Only degenerate radicals' first-order lowering is counted, from their PBE0 orbitals, or for a free atom from the DFT code's built-in PBE atom."}, "check_against_measurements": "This reaction counts as unchecked, as the check had too few cases like it. On 30 measured exchange enthalpies (nearly all the mean, per ligand, of replacing all of a centre's halides, methyls or hydrides with HF or water), ωB97M-V is off by a mean of 5 kJ/mol (11%), and passes the marks that were set beforehand.", "check_of_the_search": "Of 139 random reactions that were searched again, with 2.5 times the effort and other random starts, 0 of 263 species and 2 of 32 saddles came out over 4 kJ/mol lower. The largest fall in a barrier was 41 kJ/mol (13%). The reaction enthalpies moved by a mean of 0.1 kJ/mol (0.04%). That leaves out 1 whose repeat hadn't ended.", "doubts": ["Some of these results are doubtful; see the notes after them."], "products_less_reactants": {"enthalpy_at_298_K_kJ_per_mol": {"ωB97M-V": 95.0, "PBE0-D3(BJ)": 96.0, "r²SCAN-D4": 100.6, "ωB97M(2)": 124.8, "CCSD(T)": 114.3}, "agreement": "The 5 values agree on its sign. They span 30 kJ/mol, or 31% of ωB97M-V's.", "its_parts_kJ_per_mol": {"ωB97M-V electronic energy": 96.8, "spin–orbit shift": 0.0, "PBE0-D3(BJ) zero-point energy": 1.2, "heating to 298 K": -3.1}, "PBE0-D3(BJ)_entropy_at_298_K_J_per_mol_K": 60, "ωB97M-V_Gibbs_energy_at_1_bar_kJ_per_mol": {"298 K": 77, "500 K": 65, "700 K": 54}, "D3(BJ)_dispersion's_part_of_PBE0's_value_kJ_per_mol": 10.4}, "barrier": {"path": "One step, in the reactant's spin, in which one molecule of the co-reactant binds to the centre, and passes a hydrogen to the leaving ligand's donor atom. No other mechanism was searched, and one may be faster. Any complex of the two reactants isn't calculated here. Where a Lewis acid meets a base such as NH3 or H2O, the barrier from their complex can be higher by 100 kJ/mol or more.", "search": "It's the lowest found in 24 tries with the learned potential OrbMol-v2, refined in PBE0-D3(BJ). Only the potential's own saddle, which lies close by, was followed downhill to both sides.", "check_against_measurements": "This kind of step is unchecked, as the check had no such case. A check on 9 measured activation energies (of β-hydride elimination from alkyls of B, Al and Ga, and of the decay of SiH4, Si2H6 and GeH4) missed its marks, as only 5 gave a saddle in PBE0. With ωB97M-V added for such saddles, 9 of the same cases give one, and ωB97M-V is off by a mean of 10 kJ/mol (6.3%), and most on Si2H6, whose saddle lies under its products. Its changes between like molecules are 83% off, and too few are clear for a verdict.", "from_the_separate_reactants_to_the_saddle_without_tunnelling": {"enthalpy_at_298_K_kJ_per_mol": {"ωB97M-V": 104.8, "PBE0-D3(BJ)": 93.9, "r²SCAN-D4": 90.2, "ωB97M(2)": 137.1, "CCSD(T)": 127.8}, "agreement": "The 5 values agree on its sign. They span 47 kJ/mol, or 45% of ωB97M-V's.", "its_parts_kJ_per_mol": {"ωB97M-V electronic energy": 114.0, "spin–orbit shift": 0.0, "PBE0-D3(BJ) zero-point energy": -4.6, "heating to 298 K": -4.5}, "PBE0-D3(BJ)_entropy_at_298_K_J_per_mol_K": -126, "ωB97M-V_Gibbs_energy_at_1_bar_kJ_per_mol": {"298 K": 143, "500 K": 170, "700 K": 197}, "D3(BJ)_dispersion's_part_of_PBE0's_value_kJ_per_mol": -9.9}, "saddle_in_PBE0-D3(BJ)": {"imaginary_wavenumber_cm⁻¹": 887, "breaking": [{"bond": "O–H", "length_Å": 1.366, "order": 0.31}, {"bond": "Ni–C", "length_Å": 3.162, "order": 0.02}], "forming": [{"bond": "C–H", "length_Å": 1.277, "order": 0.5}, {"bond": "Ni–O", "length_Å": 1.89, "order": 0.42}], "moving_hydrogen's_intrinsic_charge_e": 0.3, "centre's_intrinsic_charge_e": 1.21, "atoms_Å": "Ni 0.000 0.000 0.000; C 2.976 -0.045 -1.065; C 2.402 -0.853 -0.007; C 1.496 -1.730 -0.578; C 1.554 -1.575 -2.009; C 2.481 -0.617 -2.302; H 3.953 0.417 -0.972; H 2.647 -0.775 1.043; H 0.949 -2.501 -0.056; H 0.945 -2.117 -2.718; H 2.727 -0.253 -3.290; C -1.734 -1.319 0.037; C -2.159 -0.024 -0.358; C -1.898 0.866 0.707; C -1.287 0.132 1.751; C -1.202 -1.222 1.343; H -1.793 -2.214 -0.562; H -2.597 0.233 -1.310; H -2.075 1.931 0.703; H -0.944 0.533 2.692; H -0.779 -2.030 1.920; O 0.974 1.519 -0.561; H 2.125 0.902 -0.961; H 0.520 2.135 -1.136"}}, "rates": {"method": "Transition-state theory for this one path, with no tunnelling or recrossing, for a free precursor molecule in 100 Pa of the co-reactant. It's capped where the step or its reverse would outrun the collisions of hard spheres 5 Å across. Where the two bind by over about 90 kJ/mol, most of the precursor can be held as their complex, and reacts more slowly than this. It's the forward rate alone, in the high-pressure limit, so a small molecule at a reactor's pressure can be far slower, and a surface far faster. The rates aren't checked against measurements, and an error of 10 kJ/mol changes one 8-fold at 300 °C. The methods share their entropies, whose error can be tenfold too, and isn't in the spread.", "200 °C": {"log10_of_the_rate_per_s": {"ωB97M-V": -8.3, "PBE0-D3(BJ)": -7.1, "r²SCAN-D4": -6.7, "ωB97M(2)": -11.9, "CCSD(T)": -10.9}, "spread_across_methods_in_powers_of_ten": 5.2, "in_ωB97M-V": {"set_by": "the saddle", "ΔH_kJ_per_mol": 105, "log10_of_the_prefactor_of_exp(−ΔH/RT)_per_s": 3.2}}, "300 °C": {"log10_of_the_rate_per_s": {"ωB97M-V": -6.3, "PBE0-D3(BJ)": -5.3, "r²SCAN-D4": -5.0, "ωB97M(2)": -9.2, "CCSD(T)": -8.4}, "spread_across_methods_in_powers_of_ten": 4.3, "in_ωB97M-V": {"set_by": "the saddle", "ΔH_kJ_per_mol": 106, "log10_of_the_prefactor_of_exp(−ΔH/RT)_per_s": 3.3}}, "400 °C": {"log10_of_the_rate_per_s": {"ωB97M-V": -4.8, "PBE0-D3(BJ)": -4.0, "r²SCAN-D4": -3.7, "ωB97M(2)": -7.3, "CCSD(T)": -6.6}, "spread_across_methods_in_powers_of_ten": 3.6, "in_ωB97M-V": {"set_by": "the saddle", "ΔH_kJ_per_mol": 106, "log10_of_the_prefactor_of_exp(−ΔH/RT)_per_s": 3.4}}}, "species": [{"species": "NiCp2", "name": "bis(cyclopentadienyl)nickel", "formula": "C10H10Ni", "spin": "triplet", "⟨S²⟩_in_ωB97M-V": 2.011, "spins_tried": ["singlet", "triplet"], "electronic_energies_of_other_low_spins_over_this_one_kJ_per_mol": {"broken-symmetry singlet (a mixture of spins, with ⟨S²⟩ = 1.01 in ωB97M-V)": {"ωB97M-V": 43.5, "PBE0-D3(BJ)": 39.6, "r²SCAN-D4": 33.7, "ωB97M(2)": 24.5}}, "starts_relaxed": {"by the learned potential": 38, "by DFT, until clearly higher": 2}, "in_PBE0-D3(BJ)": {"bonds_to_the_centre": [{"ligand": "Cp", "count": 2, "binds": "by 5 of its 5 possible donor atoms", "distances_Å": {"Ni–C": [2.182, 2.182, 2.182, 2.183, 2.183]}, "sum_of_those_bonds'_orders": 0.9, "ligand's_intrinsic_charge_e": -0.58}], "angles_degrees": {"Cp–Ni–Cp": [180]}, "centre's_charge_e": {"intrinsic": 1.17, "Bader": 0.85}, "centre's_intrinsic_spin_population": 1.32, "dipole_moment_D": 0.0, "highest_filled_level_eV": -5.26, "orbital_gap_eV": 4.28, "zero_point_energy_kJ_per_mol": 439.7, "entropy_at_298_K_J_per_mol_K": 398, "strongest_harmonic_infrared_bands_[cm⁻¹,km/mol]": [[368, 16], [796, 256], [814, 6], [1034, 64], [3259, 12]], "atoms_Å": "Ni 0.000 0.000 0.000; C 2.019 0.710 -0.426; C 2.089 -0.316 0.547; C 1.582 -1.504 -0.032; C 1.197 -1.213 -1.363; C 1.468 0.156 -1.607; H 2.317 1.738 -0.287; H 2.451 -0.207 1.558; H 1.488 -2.460 0.460; H 0.759 -1.907 -2.063; H 1.272 0.687 -2.525; C -2.145 -0.348 -0.209; C -1.876 1.020 -0.455; C -1.324 1.576 0.724; C -1.252 0.552 1.699; C -1.759 -0.638 1.122; H -2.555 -1.051 -0.918; H -2.046 1.543 -1.384; H -0.999 2.597 0.852; H -0.864 0.655 2.700; H -1.825 -1.599 1.606"}}, {"species": "H2O", "name": "water", "formula": "H2O", "smiles": "O", "spin": "singlet"}, {"species": "NiCp(OH)", "name": "(cyclopentadienyl)(hydroxo)nickel", "formula": "C5H6NiO", "spin": "triplet", "⟨S²⟩_in_ωB97M-V": 2.01, "spins_tried": ["singlet", "triplet"], "electronic_energies_of_other_low_spins_over_this_one_kJ_per_mol": {"broken-symmetry singlet (a mixture of spins, with ⟨S²⟩ = 1.01 in ωB97M-V)": {"ωB97M-V": 49.2, "PBE0-D3(BJ)": 44.4, "r²SCAN-D4": 37.3, "ωB97M(2)": 34.2}}, "starts_relaxed": {"by the learned potential": 38, "by DFT, until clearly higher": 2}, "in_PBE0-D3(BJ)": {"bonds_to_the_centre": [{"ligand": "Cp", "count": 1, "binds": "by 5 of its 5 possible donor atoms", "distances_Å": {"Ni–C": [2.13, 2.14, 2.144, 2.161, 2.163]}, "sum_of_those_bonds'_orders": 0.96, "ligand's_intrinsic_charge_e": -0.58}, {"ligand": "OH", "count": 1, "distances_Å": {"Ni–O": 1.753}, "bond_order": 0.7, "relaxed_force_constant_N_per_m": 333, "ligand's_intrinsic_charge_e": -0.59}], "angles_degrees": {"Cp–Ni–O": [167]}, "centre's_charge_e": {"intrinsic": 1.18, "Bader": 0.98}, "centre's_intrinsic_spin_population": 1.48, "dipole_moment_D": 1.81, "highest_filled_level_eV": -6.49, "orbital_gap_eV": 4.59, "zero_point_energy_kJ_per_mol": 253.8, "entropy_at_298_K_J_per_mol_K": 373, "strongest_harmonic_infrared_bands_[cm⁻¹,km/mol]": [[566, 208], [705, 49], [816, 72], [826, 67], [3959, 88]], "atoms_Å": "Ni 0.000 0.000 0.000; C 0.942 -1.415 1.301; C -0.125 -2.038 0.605; C -1.327 -1.380 0.966; C -1.003 -0.351 1.884; C 0.398 -0.372 2.091; H 1.986 -1.677 1.227; H -0.035 -2.860 -0.088; H -2.312 -1.609 0.591; H -1.699 0.346 2.326; H 0.957 0.305 2.717; O 0.134 1.379 -1.075; H 0.003 2.291 -0.826"}}, {"species": "CpH", "name": "cyclopentadiene", "formula": "C5H6", "smiles": "C1=CCC=C1", "spin": "singlet"}], "notes_on_the_results": {"doubts": ["The DFT code warned of NiCp(OH) in CCSD(T) (reference not lowest), so that method's value is less sure.", "The DFT code warned of the saddle in CCSD(T) (reference not lowest), so that method's value is less sure."]}, "run_times": ["search over shapes, conformers and spins, with the learned potential OrbMol-v2, 4 runs (3 to 21 atoms): 13 to 141 s each on 4 vCPUs (AMD EPYC, Intel Xeon).", "PBE0-D3(BJ) relaxations and vibrations, in the DFT code, 2 runs (13 to 21 atoms): 475 to 1,001 s each on 8 vCPUs (AMD EPYC).", "single points in four functionals, with PBE0's charges and bond orders, in the DFT code, 4 runs (13 to 21 atoms): 247 to 979 s each on 8 vCPUs (AMD EPYC, Intel Xeon).", "PBE0-D3(BJ) relaxations and vibrations, in the DFT code, 2 runs (3 to 11 atoms): 7 to 23 s each on 4 vCPUs (AMD EPYC).", "single points in four functionals, with PBE0's charges and bond orders, in the DFT code, 2 runs (3 to 11 atoms): 13 to 40 s each on 4 vCPUs (AMD EPYC).", "CCSD(T) in a triple-zeta basis, and MP2 in a quadruple-zeta one, in the DFT code, 2 runs (21 to 24 atoms): 143 to 261 s each on one H100.", "CCSD(T) in a triple-zeta basis, and MP2 in a quadruple-zeta one, in the DFT code (3 atoms): 3 s on 4 vCPUs (AMD EPYC).", "CCSD(T) in a triple-zeta basis, and MP2 in a quadruple-zeta one, in the DFT code, 2 runs (13 atoms): 2,926 to 5,782 s each on 16 vCPUs (AMD EPYC, Intel Xeon).", "CCSD(T) in a triple-zeta basis, and MP2 in a quadruple-zeta one, in the DFT code (11 atoms): 24 s on 8 vCPUs (AMD EPYC).", "search for the saddle point, with the learned potential OrbMol-v2 (24 atoms): 686 s on 4 vCPUs (AMD EPYC).", "PBE0-D3(BJ) saddle search and vibrations, in the DFT code (24 atoms): 328 s on 16 vCPUs (AMD EPYC).", "single points in four functionals, with PBE0's charges and bond orders, in the DFT code (24 atoms): 299 s on 16 vCPUs (AMD EPYC).", "CCSD(T) in a triple-zeta basis, and MP2 in a quadruple-zeta one, in the DFT code (24 atoms): 203 s on one H200."]}